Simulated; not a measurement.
{"formula": "CsK2PuI6", "space_group": "R3", "property": "refractive index and optical absorption", "method": {"name": "r²SCAN+rVV10 by independent particles, moved to HSE06's gap, without excitons, local fields, phonons or spin–orbit coupling", "program": "dft", "known_error": "We have no test on magnets, and in our tests on 54 other crystals with direct gaps over 1.2 eV, it missed the refractive index measured below the gap by 3% on average."}, "notes": ["Spin–orbit coupling, which is left out, splits a partly filled f shell, and may change the gap and this spectrum markedly.", "The onsets share the error of HSE06's gap. We have no test on such magnets, and in our tests on four magnetic dioxides of actinides HSE06 missed the measured gap by 0.3 eV on average.", "Coordinates of k are in the reciprocal axes of the conventional cell.", "The remaining notes are on the crystal's structure and ground state.", "A partly filled 5f shell has several states in r²SCAN, and a calculation can end in one that is up to 0.1 eV per atom above the lowest, with another gap and another ranking of the magnetic orders.", "r²SCAN puts the filled 5f levels of plutonium too high and the empty ones too low, so the real gap may be much wider than r²SCAN's, as it was by 1.5 to 2 eV in our tests of three dioxides.", "With spin–orbit coupling a gap in r²SCAN+rVV10 is usually too narrow, so it needn't be nearer the real one than the gap without.", "r²SCAN+rVV10 can choose the wrong magnetic order, or give one to a crystal that really has none."], "caution": "Some of these results are doubtful; see the notes after them.", "values": {"refractive_index_at_long_wavelengths": 1.72, "electronic_permittivity": 2.97, "refractive_index_at_589_nm": 1.76, "refractive_index_at_589_nm_by_polarisation": {"across c": 1.75, "along c": 1.77}, "birefringence_at_long_wavelengths": 0.011, "birefringence_at_589_nm": 0.014, "abbe_number": 29, "onset_of_direct_absorption_at_1_per_μm_eV": 4.03, "onset_above_band_gap_eV": 1.06, "onset_of_direct_absorption_at_10_per_μm_eV": 5.35, "direct_absorption_at_589_nm_per_μm": 0, "efficiency_of_an_ideal_solar_cell_0.5_μm_thick_by_direct_absorption_percent": 0.6}, "structure": {"cell": {"a": 8.685, "c": 22.806}, "sites": [["Cs", "3a", 0, 0, 0], ["K", "3a", 0, 0, 0.1985], ["K", "3a", 0, 0, 0.7246], ["Pu", "3a", 0, 0, 0.5253], ["I", "9b", 0.0508, 0.3605, 0.114], ["I", "9b", 0.0829, 0.7165, 0.2779]], "relaxed_in": "r²SCAN+rVV10", "starting_structure": "a calculated one from the Alexandria database"}, "ground_state": {"method": "r²SCAN+rVV10", "program": "dft", "energy_above_hull_meV_per_atom": 60, "magnetic_order": "ferromagnetic", "kind_of_order_is_decided_in_this_method": false}, "notes_on_the_results": {"notes": ["Every transition is moved up by 1.97 eV, which makes the least direct gap 3.01 eV, as in HSE06. The band gap in HSE06 is 2.98 eV, and without phonons nothing is absorbed between the two.", "The transition across r²SCAN+rVV10's least direct gap, at the zone-boundary point k = (0.5, 0, 0.5), is forbidden or nearly so: its Kane energy 2|p|²/m is under 0.01 eV. No transition at that point up to 3.0 eV higher has a mean Kane energy of 1 eV.", "Direct absorption that is under 1 per μm, but can still matter in a thick piece, begins at the least direct gap of 3.01 eV.", "Some polarisation reaches 1 per μm at 3.32 eV, but from 3.36 to 4.01 eV none does, and only at 4.08 eV do they all. By axis, it is first reached at 4.04 eV across c and 4.03 eV along c. In between, the strongest absorption falls back to 0.00 per μm, at 3.96 eV.", "Up to 10 eV, the mean ε₂, smoothed by 0.1 eV, has 5 peaks, of which the lowest in energy and the most prominent are 0.43 at 4.2 eV, 1.2 at 6.2 eV, 3.2 at 7.5 eV and 5.0 at 9.0 eV.", "Sunlight (AM1.5G) offers 2.0 mA/cm² above the band gap of 2.98 eV, of which a film 500 nm thick on a mirror, with no reflection at its front, absorbs 0.3. With only the radiative loss of a perfect absorber with that gap, a film's efficiency would be 0.6%. That is as uncertain as the absorption near the edge.", "The shift exceeds the gap that it corrects, so the strength of the absorption near the edge is uncertain. Where that absorption is strong, the index is uncertain too, even at long wavelengths. In a magnet one shift for all transitions is crude, and those within an ion's own shell, which colour many such crystals, are missing. Its magnetic order, with its orbitals, has less symmetry than the given structure, and so adds to any difference between polarisations. Domains, or warmth, would average that part out. With Pu, spin–orbit coupling could lower the edge by anything from almost nothing to about 1.2 eV, and no value from this spectrum is corrected for that. If p, d or f levels of Pu and I form a band edge, spin–orbit coupling mixes them, which can brighten a weak or forbidden transition, though not one that parity forbids, and can shrink the spread between polarisations. r²SCAN+rVV10 misplaces the f levels of Pu, so the transitions from or to them are unreliable.", "The order of its spins splits polarisations that the given structure makes alike, so the spread of the onsets is unsure, and the birefringence may owe something to that order.", "A weaker band lies below the main absorption, and the onset at 1 per μm may be either's.", "The remaining notes are on the crystal's structure and ground state.", "The ground state's moments on plutonium are the spins alone, without the orbital moments that spin–orbit coupling brings. The real moments on plutonium, and their order, may be quite different, or they may vanish.", "The magnetic order is undecided, since the lowest states are too close to rank with confidence.", "A distortion to a lower symmetry shifts atoms by up to 0.05 Å, which is averaged out in the structure that is given."]}, "run_times": {"this_property": ["HSE06 single point with band energies, 2 runs (10 atoms, 3×3×3 k-mesh, bands at 9 k-points, spin-polarised): 19 to 20 min each on 32 vCPUs (Intel Xeon).", "PBEsol+U single point, 2 runs (10 atoms, 8 k-points, spin-polarised): 46 s to 4.2 min each on 4 vCPUs (Intel Xeon).", "PBEsol+U search for the lowest filling of the orbitals (10 atoms, 8 k-points, spin-polarised, light settings): 2.8 min on 4 vCPUs (Intel Xeon).", "r²SCAN+rVV10 single point with independent-particle optics, with its SCF unconverged (10 atoms, 100 k-points, 93 empty bands, spin-polarised): 13 min on 16 vCPUs (Intel Xeon).", "r²SCAN+rVV10 single point with independent-particle optics (10 atoms, 100 k-points, 93 empty bands, k·p interpolation between the k-points, spin-polarised): 33 min on 32 vCPUs (Intel Xeon).", "r²SCAN+rVV10 single point with independent-particle optics (10 atoms, 100 k-points, 1 k-point for the optics, 32 empty bands, spin-polarised): 21 min on 16 vCPUs (Intel Xeon).", "Together these used 48 vCPU-hours."]}}